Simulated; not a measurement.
{"formula": "Ba3InRu2O9", "space_group": "P6_3/mmc", "property": "surface energy and band edges", "of": {"face": "(1 0 -1 1)", "terminations": ["In, with Ba2O6 at 1.23 Å beneath it as cut", "BaO, with BaO at 0.69 Å beneath it as cut"]}, "method": {"name": "r²SCAN on a slab, with HSE06 for the band edges that are marked so", "program": "dft"}, "notes": ["The cut isn't flat, but goes round some atoms.", "The cut breaks 24.8 Ba–O (2.88 to 3.03 Å), 4.5 In–O (2.14 Å) and 1.1 Ru–O (1.94 Å) bonds per nm², for the two new faces together.", "The slab's two sides differ, so its energy and stress are their means, and any pair of numbers is in the order of the terminations.", "The slab is bare and stoichiometric. A learned potential (PET-OMat) chose its cut and starting positions, from which r²SCAN relaxed it, with its middle held.", "The remaining notes are on the crystal's structure and ground state.", "r²SCAN can choose the wrong magnetic order, or give one to a crystal that really has none."], "caution": "Some of these results are doubtful; see the notes after them.", "structure": {"cell": {"a": 5.855, "c": 14.258}, "sites": [["Ba", "2b", 0, 0, 0.25], ["Ba", "4f", "1/3", "2/3", 0.0926], ["In", "2a", 0, 0, 0], ["Ru", "4f", "1/3", "2/3", 0.6603], ["O", "6h", 0.5117, 0.0234, 0.25], ["O", "12k", 0.1721, 0.3442, 0.5865]], "relaxed_in": "r²SCAN", "starting_structure": "a measured one from the Crystallography Open Database", "slab": {"atoms": 150, "thickness_A": 23.9, "surface_cell": {"a": 5.86, "b": 15.41, "gamma": 79.1}}}, "values": {"mean_surface_energy_J_per_m2": null, "ionisation_energy_eV": null, "electron_affinity_eV": null}, "ground_state": {"method": "r²SCAN", "program": "dft", "energy_above_hull_meV_per_atom": 0, "magnetic_order": "antiferromagnetic"}, "notes_on_the_results": {"notes": ["The slab, or the cell that it's set against, may not have kept the crystal's state of spins and orbitals, since the slab has under a quarter of that cell's gap. So its figures are unreliable, and none is given as a value.", "The remaining notes are on the crystal's structure and ground state.", "Without a U, the gap in r²SCAN of a compound with moments on an open d shell can be several times too narrow.", "The ground state leaves out spin–orbit coupling, which is strong on Ru, and can change or remove the moments, and with them the order and any gap."], "on_the_method": {"known_error": "None applies, since it gives no value."}}, "run_times": {"this_property": ["The learned potential PET-OMat, first guess at the structure, which DFT may not use (30 atoms): 8 s on 4 vCPUs (Intel Xeon).", "The learned potential PET-OMat, screening and relaxations of candidate slabs, 4 runs: from 97 s (at most 96 atoms, 1 face) to 8.4 min (at most 200 atoms, 9 faces) on 16 vCPUs, summing to 16 min.", "r²SCAN single point, 19 runs (spin-polarised): from 18 s (30 atoms, 75 k-points) to 14 min (90 atoms, 40 k-points, cell with vacuum) on 16 vCPUs (AMD EPYC), summing to 78 min.", "r²SCAN single point, 4 runs (150 atoms, 40 k-points, spin-polarised, cell with vacuum): 22 to 30 min each on 32 vCPUs (Intel Xeon), summing to 1.8 h.", "r²SCAN single point, 4 runs (spin-polarised): from 44 s (30 atoms, 16 k-points, cell with vacuum) to 4.5 min (30 atoms, 70 k-points) on 4 vCPUs, summing to 10 min.", "r²SCAN relaxation in a fixed cell, 11 runs (spin-polarised, cell with vacuum): from 34 s (30 atoms, 16 k-points, 6 steps) to 25 min (90 atoms, 21 k-points, 13 steps) on 16 vCPUs, summing to 76 min.", "r²SCAN relaxation in a fixed cell, 2 runs (150 atoms, 21 k-points, spin-polarised, cell with vacuum): 14 min (8 steps) and 21 min (9 steps) on 32 vCPUs (AMD EPYC).", "HSE06 single point with band energies (30 atoms, 32 k-points, bands at 2 k-points, spin-polarised): 2.5 min on 16 vCPUs (AMD EPYC).", "r²SCAN single point with band energies, 2 runs (30 atoms, bands at 1 k-point, spin-polarised): 25 s (32 k-points) and 31 s (50 k-points) on 4 vCPUs (AMD EPYC).", "r²SCAN single point with band energies, 2 runs (120 atoms, bands at 18 k-points, spin-polarised, cell with vacuum): 9.0 min (15 k-points) and 9.8 min (10 k-points) on 16 vCPUs (AMD EPYC).", "HSE06 single point, 3 runs (spin-polarised, cell with vacuum): from 4.5 min (60 atoms, 6 k-points) to 28 min (90 atoms, 8 k-points) on 16 vCPUs (AMD EPYC), summing to 39 min.", "HSE06 single point (90 atoms, 8 k-points, spin-polarised, cell with vacuum): 9.9 min on 32 vCPUs (AMD EPYC).", "HSE06 single point, with its SCF unconverged (90 atoms, 6 k-points, spin-polarised, cell with vacuum): 14 min on 32 vCPUs (AMD EPYC).", "HSE06 single point, unfinished (90 atoms, 6 k-points, spin-polarised, cell with vacuum): 20 h on 32 vCPUs (AMD EPYC).", "Together these used 790 vCPU-hours.", "These runs were for 5 cuts of its faces together."]}}